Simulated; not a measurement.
{"formula": "SrGa2Al2", "space_group": "P4/nmm", "property": "plasma frequency and Fermi velocity", "method": {"name": "r²SCAN", "program": "The DFT code and BoltzTraP2 26.3.1", "known_error": "In our tests on 28 metals, its plasma frequencies missed the measured ones by 13% in the median and were mostly too high, most of all in the magnets Fe and FeSn, at 1.7 and 2.6 times the measured."}, "caution": "Some of these results are doubtful; see the notes after them.", "structure": {"origin_choice": 2, "cell": {"a": 4.419, "c": 10.866}, "sites": [["Sr", "2c", 0.25, 0.25, 0.2456], ["Ga", "2a", 0.75, 0.25, 0], ["Ga", "2c", 0.25, 0.25, 0.6351], ["Al", "2b", 0.75, 0.25, 0.5], ["Al", "2c", 0.25, 0.25, 0.8704]], "relaxed_in": "r²SCAN", "starting_structure": "a calculated one from the Alexandria database"}, "values": {"plasma_frequency_eV": null, "rms_fermi_velocity_1e5_m_per_s": null, "resistivity_times_mean_free_path_1e-16_ohm_m2": null}, "ground_state": {"method": "r²SCAN", "program": "dft", "energy_above_hull_meV_per_atom": 27, "magnetic_order": "none"}, "notes_on_the_results": {"notes": ["The sums over the Fermi surface are at 300 K, without spin–orbit coupling. The plasma frequency is Drude's, unscreened. All electrons are taken to have one mean free path λ, which isn't calculated. Correlations that make electrons heavier are left out. The figures below failed a check, so they are only a guide, and aren't given as values.", "The plasma frequency is 4.76 eV in the ab plane and 1.77 along c, with a root mean square of 4.02. The root-mean-square velocity is 7.92 × 10⁵ m/s. On their own k-mesh, these sums have 0.21 states per eV and atom at the Fermi level.", "The resistivity times λ is 19.3 × 10⁻¹⁶ Ω m² in the ab plane and 103 along c, with a harmonic mean of 26.4.", "These figures aren't quite converged: between the two densest k-meshes that were used, the lowest, the middle and the highest plasma frequency differ by 0.01, 0.22 and 0.22 eV, and their root mean square by 4%.", "These figures fail our check of the slopes at some points, where the interpolated ones are about 6% too shallow.", "The remaining notes are on the crystal's structure and ground state.", "The crystal lies 27 meV per atom above another structure of this formula, one from the Materials Project in space group I4/mmm."]}, "run_times": {"this_property": ["r²SCAN single point with band energies (10 atoms, 200 k-points, bands at 50 k-points): 14 s on 4 vCPUs (Intel Xeon).", "r²SCAN single point with band energies, 17 runs (10 atoms, 200 k-points): from 8 s (bands at 252 k-points) to 89 s (bands at 2,253 k-points) on 16 vCPUs, summing to 10 min.", "BoltzTraP2, band interpolation and Boltzmann transport, 5 runs (10 atoms, 5 bands): from 3 s (50 irreducible k-points) to 19 s (1,560 irreducible k-points) on 4 vCPUs (AMD EPYC), summing to 40 s.", "BoltzTraP2, band interpolation and Boltzmann transport, 2 runs (10 atoms, 5 bands): 77 s (4,158 irreducible k-points) and 13 min (11,265 irreducible k-points) on 32 vCPUs (AMD EPYC).", "Together these used 11 vCPU-hours."]}}